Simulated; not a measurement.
{"series": "Mn on Bi's site in different crystals", "what_changes": "the host, in order of its band gap", "about": "These values are gathered from the members' own records, and the series may have further members that aren't given here. A pair of members is compared in the methods that have both. The methods disagree on it if two put it in opposite orders, each by more than any stated margin, and it's otherwise too close to tell if one is within that margin. Signs are counted likewise. A percentage is null where the mean size is within the margin. Agreement between methods doesn't show that they're right.", "quantities": [{"quantity": "the donor level, at which it stops being positive, in eV below the conduction-band bottom", "methods_and_checks": ["Each member is one guest atom in a supercell at one k-point, corrected for the cell's size, and usually by a larger cell in r²SCAN, which in narrow gaps has four. With VASP its structures were searched for in PBEsol and relaxed in r²SCAN, with rVV10 where that is named. The hybrids HSE06 and DD-RSH-CAM, in our DFT code, start mainly from those and from each other's, and r²SCAN's levels are set against HSE06's band edges, so the three aren't independent. Spin–orbit coupling is left out. Where an element has several sites, members may be on different ones. A value that isn't settled is left out, and the members' own records have further doubts. On 104 measured levels r²SCAN was 14% of the gap off on average, which passed our mark. It missed on 3d metals on a site and in Ge. On 105 measured levels HSE06 was 13% of the gap off on average, which passed our mark. It missed on 3d metals on a site, on interstitials and in Ge. On 98 measured levels DD-RSH-CAM was 16% of the gap off on average, which passed our mark. It missed on 3d metals on a site, on interstitials, in Ge, on single acceptors, on interstitial hydrogen and on 3d metals. The tests of the method as it's run here weren't blind: the calculation, and our rules for which values count, were refined after results on those cases had been seen, though nothing was fitted to them. In earlier blind tests against measurement, all three passed our mark on hydrogen and missed it on single donors, and r²SCAN passed it on 3d metals and missed it on single acceptors. A level in the gap is never negative, so the tally of signs says nothing here."], "members": [{"member": "BiSbTe3 (P2/m)", "note": "None is counted, though there may be one, in each method."}, {"member": "Bi2Se3 (R-3m)", "note": "None is counted, though there may be one, in HSE06 and DD-RSH-CAM.", "r²SCAN+rVV10": 0.79}, {"member": "Bi2Te3 (R-3m)", "note": "None is counted, though there may be one, in each method."}, {"member": "SrBi2Ta2O9 (Cmc2_1)", "note": "It isn't settled in DD-RSH-CAM.", "r²SCAN": 2.27, "HSE06": 2.77}]}, {"quantity": "formation energy from the elements at 0 K, with the Fermi level in mid-gap, in eV", "methods_and_checks": ["The guest comes from its element at 0 K, and any atom that it replaces returns to its own, so no compound limits their chemical potentials. The Fermi level is in the middle of HSE06's gap, and each method has its own lowest charge there. The elements have r²SCAN's structures and magnetic orders in each method, but for weak moments and moves worth under 0.05 eV, and any change that r²SCAN found in a larger supercell is added in each. Unless it's noted otherwise, the r²SCAN and rev-vdW-DF2 values are VASP's, shifted by our DFT code's difference from it on single points in r²SCAN. The HSE06 value comes from the same code and supercells as its levels, with no dispersion forces. The rev-vdW-DF2 value comes from single points in VASP on r²SCAN's structures and spins, at each charge within 0.5 eV of the lowest in r²SCAN. HSE06's and rev-vdW-DF2's formation energies haven't been checked against measurements."], "members": [{"member": "BiSbTe3 (P2/m)", "r²SCAN+rVV10": -0.56, "rev-vdW-DF2": 0.27}, {"member": "Bi2Se3 (R-3m)", "r²SCAN+rVV10": -0.55, "rev-vdW-DF2": 0.33}, {"member": "Bi2Te3 (R-3m)", "r²SCAN+rVV10": -0.32, "rev-vdW-DF2": 0.57}], "agreement": {"margin": 0.1, "rev-vdW-DF2 against r²SCAN+rVV10": {"on_each_member's_sign": {"agree": 0, "disagree": 3}, "on_each_pair's_order": {"agree": 2, "disagree": 0, "too_close_to_tell": 1}, "mean_difference": 0.867, "mean_absolute_difference_as_percent_of_the_mean_size": 181.8, "mean_absolute_difference_in_changes_between_members_as_percent_of_their_mean_size": 25.0}}}, {"quantity": "the acceptor level, at which it turns negative, in eV above the valence-band top", "methods_and_checks": ["Each member is one guest atom in a supercell at one k-point, corrected for the cell's size, and usually by a larger cell in r²SCAN, which in narrow gaps has four. With VASP its structures were searched for in PBEsol and relaxed in r²SCAN, with rVV10 where that is named. The hybrids HSE06 and DD-RSH-CAM, in our DFT code, start mainly from those and from each other's, and r²SCAN's levels are set against HSE06's band edges, so the three aren't independent. Spin–orbit coupling is left out. Where an element has several sites, members may be on different ones. A value that isn't settled is left out, and the members' own records have further doubts. On 104 measured levels r²SCAN was 14% of the gap off on average, which passed our mark. It missed on 3d metals on a site and in Ge. On 105 measured levels HSE06 was 13% of the gap off on average, which passed our mark. It missed on 3d metals on a site, on interstitials and in Ge. On 98 measured levels DD-RSH-CAM was 16% of the gap off on average, which passed our mark. It missed on 3d metals on a site, on interstitials, in Ge, on single acceptors, on interstitial hydrogen and on 3d metals. The tests of the method as it's run here weren't blind: the calculation, and our rules for which values count, were refined after results on those cases had been seen, though nothing was fitted to them. In earlier blind tests against measurement, all three passed our mark on hydrogen and missed it on single donors, and r²SCAN passed it on 3d metals and missed it on single acceptors. A level in the gap is never negative, so the tally of signs says nothing here."], "members": [{"member": "Bi2Se3 (R-3m)", "note": "It isn't settled in HSE06 and DD-RSH-CAM.", "r²SCAN+rVV10": 0.1}, {"member": "Bi2Te3 (R-3m)", "note": "It isn't settled in HSE06 and DD-RSH-CAM.", "r²SCAN+rVV10": 0.07}, {"member": "SrBi2Ta2O9 (Cmc2_1)", "note": "It isn't settled in DD-RSH-CAM.", "r²SCAN": 2.82, "HSE06": 2.45}]}]}